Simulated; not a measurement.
{"formula": "HgGaCl3", "space_group": "P2_1", "property": "band gap under pressure", "method": {"name": "r²SCAN+rVV10, from cells of slightly less and more volume with the shape and atoms relaxed, at 0 K", "program": "dft", "known_error": "In our tests of r²SCAN on nine mostly stiff crystals without moments, the gap's dE/d ln V was on average 1.0 eV from the measured one and its dE/dP 7 meV per GPa, though a soft crystal's error per GPa can be many times that."}, "notes": ["Its molecules, chains or layers are only weakly bound to one another, so the modulus, and any slope per GPa, is rough.", "The slopes leave out spin–orbit coupling, which can change them.", "The remaining notes are on the crystal's structure and ground state.", "The gap of a halide in r²SCAN+rVV10 is typically 25 to 35% too narrow, by our tests."], "caution": "Some of these results are doubtful; see the notes after them.", "structure": {"cell": {"a": 6.122, "b": 5.887, "c": 7.046, "beta": 95.16}, "sites": [["Hg", "2a", 0.2472, 0, 0.2765], ["Ga", "2a", 0.1359, 0.3709, 0.7842], ["Cl", "2a", 0.1565, 0.0057, 0.7303], ["Cl", "2a", 0.3299, 0.4502, 0.051], ["Cl", "2a", 0.3537, 0.5142, 0.5655]], "relaxed_in": "r²SCAN+rVV10", "starting_structure": "a calculated one from the Alexandria database"}, "values": {"gap_slope_with_pressure_meV_per_GPa": -37.8, "gap_slope_with_log_volume_eV": 0.53, "least_direct_gap_slope_with_log_volume_eV": 0.17, "hydrostatic_bulk_modulus_GPa": 14.1}, "ground_state": {"method": "r²SCAN+rVV10", "program": "dft", "energy_above_hull_meV_per_atom": 7, "band_gap_eV": 3.11, "band_gap_with_spin_orbit_eV": 3.09, "magnetic_order": "none"}, "notes_on_the_results": {"notes": ["With 2% less and more volume (steps of 0.02 in ln V), and the shape and atoms relaxed, the pressure changes by +0.31 and −0.25 GPa, which is a bulk modulus of 14.1 GPa. Each 1% of volume changes a by 0.08%, b by 0.54% and c by 0.38%, and the angles too.", "The r²SCAN+rVV10 gap changes by −13 meV when squeezed and by +9 meV when stretched, so dE/d ln V is 0.53 eV and dE/dP is −37.8 meV per GPa.", "The least direct gap changes by −5 meV when squeezed and by +2 meV when stretched, so its dE/d ln V is 0.17 eV and its dE/dP is −12.3 meV per GPa. The two sides differ, so that slope is rough.", "A slope of under 1 eV in the volume is within the method's error, so even its sign is unsure.", "The remaining notes are on the crystal's structure and ground state.", "The crystal's relaxation moved far from the starting structure."]}, "run_times": {"this_property": ["r²SCAN+rVV10 relaxation in a fixed cell, 9 runs (10 atoms, 160 k-points): from 10 s (1 step) to 60 s (7 steps) on 16 vCPUs (Intel Xeon), summing to 3.8 min.", "r²SCAN+rVV10 single point with band energies (10 atoms, 36 k-points, bands at 47 k-points): 27 s on 4 vCPUs (Intel Xeon).", "r²SCAN+rVV10 single point with band energies, 2 runs (10 atoms, 36 k-points): 8 s (bands at 49 k-points) and 14 s (bands at 65 k-points) on 16 vCPUs (Intel Xeon).", "Together these used 68 vCPU-minutes."]}}